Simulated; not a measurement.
{"formula": "TiCrAs", "space_group": "Pnma", "property": "orbital make-up of the electronic states", "method": {"name": "r²SCAN, with Löwdin's projections of the states", "program": "our DFT code", "known_error": "In our tests on 61 crystals, our DFT code and VASP agreed within 0.05 eV on a centre and 1 point on a share nine times in ten, but another choice of orbitals often changes a share by 10 to 60% of itself, and typically moves a centre by 0.1 eV, or by 0.3 for an early metal's d and 0.7 for a metal's p."}, "notes": ["Our DFT code projects the states on free atoms' orbitals, made orthogonal by Löwdin's method, and our own script averages over energy, so counts and shares are approximate.", "A shell's centre is the mean energy of the middle 80% of its filled states, over all its element's atoms, and its marks are the means around their 10% and 90% points. Its count includes its share of the bonds, so a formally empty shell has one too.", "Energies are from the Fermi level, and states are counted down to −17 eV. A shell may have gaps between its marks, so its centre is a mean and needn't be a level. Weight in a distant band can pull a mark far out, and the centre too.", "Densities of states are of both spins, and are converged to about 5%, except beside narrow peaks and in dips. Those at the Fermi level are averaged over about 0.1 eV, so beside a steep edge they take in its tail.", "The rest of the states lies in shells that aren't named, such as most elements' outer s, or in no orbital, as between the atoms. Most metals' empty p shells aren't projected on, so their neighbours' counts and shares take in part of that weight.", "The remaining notes are on the crystal's structure and ground state.", "r²SCAN puts the magnetic metals Cr, Fe and Co too low in energy beside many of their compounds, so one that has been made can seem unstable, most of all where that element is among its competing phases.", "r²SCAN can give a metal moments that are too large, or that the real one lacks, and can choose the wrong order.", "r²SCAN's large moments on Cr made several metals' volumes over 5% too large in our tests."], "values": {"filled_shells": {"Ti 3d": {"electrons_per_atom": 3.0, "centre_eV": -2.08, "lower_mark_eV": -5.7, "upper_mark_eV": -0.5}, "Cr 3d": {"electrons_per_atom": 5.2, "centre_eV": -2.37, "lower_mark_eV": -5.1, "upper_mark_eV": -0.8}, "As 4s": {"electrons_per_atom": 1.5, "centre_eV": -12.6, "lower_mark_eV": -13.3, "upper_mark_eV": -10.2}, "As 4p": {"electrons_per_atom": 3.9, "centre_eV": -4.8, "lower_mark_eV": -6.5, "upper_mark_eV": -2.7}}, "states_at_the_fermi_level_per_eV_per_atom": 0.24, "mean_states_per_eV_per_atom_in_ranges_from_the_fermi_level": {"−1.5 to 0 eV": 0.66, "−0.3 to 0 eV": 0.36, "0 to 0.3 eV": 0.47, "0 to 1.5 eV": 0.98}, "shares_at_the_fermi_level_percent": {"Ti 3d": 51, "Cr 3d": 37, "As 4p": 4, "As 4s": 1, "the rest": 7}, "states_at_the_fermi_level_per_eV_per_atom_of_its_element": {"Ti 3d": 0.37, "Cr 3d": 0.26, "As 4s": 0.005, "As 4p": 0.032}}, "structure": {"cell": {"a": 6.323, "b": 3.71, "c": 7.647}, "sites": [["Ti", "4c", 0.0375, 0.25, 0.1742], ["Cr", "4c", 0.1346, 0.25, 0.5548], ["As", "4c", 0.251, 0.25, 0.8628]], "relaxed_in": "r²SCAN", "starting_structure": "a calculated one from the Open Quantum Materials Database"}, "ground_state": {"method": "r²SCAN", "program": "our DFT code", "energy_above_hull_meV_per_atom": 48, "magnetic_order": "antiferromagnetic"}, "notes_on_the_results": {"notes": ["Within 1.5 eV of the Fermi level the density of states, per eV and atom and averaged over about 0.1 eV, is highest (1.43) at the upper end of that range. Within 1.5 eV of the Fermi level it is lowest (0.24) at the Fermi level."]}, "run_times": {"this_property": ["Our DFT code, r²SCAN single point with density of states (12 atoms, 300 k-points, 1,782-point k-mesh for the density of states, spin-polarised): 2.1 min on 16 vCPUs (AMD EPYC)."]}}